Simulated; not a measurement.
{"material": "amorphous AlNdO₃ on GaN", "family": "amorphous insulators on GaN and silicon carbide", "design": {"channel": "GaN", "host": "Al", "guest": "Nd", "share": 0.5, "nitrogen": 0}, "what": "one periodic stack of amorphous AlNdO₃ and GaN(0001), with two interfaces", "formula": "Al22Ga120Nd22H18N120O75", "method": "Quenched from the melt with the learned potential PET-MAD, and partly relaxed in r²SCAN (our DFT code) with the channel's inner planes held. The barriers use this stack's line-up, HSE06 edges for the channel, and dielectric-dependent PBE0 edges for the vibrating glass. The channel is two mirrored halves, whose backs are capped with hydrogen and face each other across a gap.", "check_against_measurements": {"summary": "Barriers for holes were compared with 18 photoemission values from three groups, mostly of simple oxides on GaN. A change of insulator within one group's values was 0.63 eV off, against 1.03 eV for predicting no change, but among the metal oxides alone it was hardly better than predicting no change. Barriers for electrons failed the same check (1.6 eV off, no better than no change), and oxynitrides, the interface's own dipole and the other properties are unchecked.", "properties": {"barrier for holes": {"bar": "missed, with an error in a change of 0.63 eV, where 0.5 was allowed and predicting no change gives 1.03", "least_change_taken_as_resolved": "0.65 eV"}}, "failed": {"barrier for electrons": "an error in a change of 1.63 eV, against a bar of 0.50 and 1.60 for predicting no change"}}, "known_limit": "Against 12 measured cases on GaN and SiC, ten of this method's conduction edges were within about 0.8 eV, as often high as low. MgO's was about 3 eV too low, and that of an oxide of Al and Ti 1.5 eV too high. So a change in the barrier for electrons between insulators was no better than predicting none. Where our DFT code holds a lanthanide's 4f shell in the core, it uses pslibrary's PAW files with an added f projector. That projector was set by agreement with VASP, so a repeat in VASP isn't wholly independent.", "caveats": ["The learned potential treated Nd as La. DFT has Nd with its 4f shell in the core, so the edges leave out any 4f levels.", "By our own rule, a cell is partly crystallised if its cations' strongest Bragg peak is over half a perfect crystal's. Glassy ones have 0.15 to 0.4 of it, and some lie between.", "The hybrid's gaps of these glasses can miss those of real films by about 2 eV either way. Silica's is 9.9 eV against a measured 8.9 (Afanas'ev and Stesmans, 2000), and MgO's barriers on GaN are 2.3 eV for holes and 0.1 for electrons, against a measured 1.2 and 2.8 (Supardan and colleagues, 2019)."], "against_photoemission": "This very pair wasn't compared. In the check's Al₂O₃ on GaN, the insulator's conduction edge over the channel's valence edge is 0.13 eV above the median of 3 series of measurements (whose values span 0.8 eV), and the barrier for holes is within 0.1 eV of the median of 2 series of measurements (whose values span 0.8 eV). In the check's Al₀.₆₄Ti₀.₃₆O₁.₆₈ on GaN, the insulator's conduction edge over the channel's valence edge is 1.55 eV above one group's measured value, and the barrier for holes is 0.66 eV above one group's measured value. This design may miss by another amount.", "quench_ps": 13.8, "partly_crystallised": false, "strongest_bragg_peak_of_the_cations": 0.243, "barriers_ev": {"electrons": 1.647, "holes": 1.283}, "r2scan_gap_at_one_k_point_ev": 1.755, "largest_force_left_ev_angstrom": 0.673, "structure_from_learned_potential": {"lattice_angstrom": [[9.567, 5.524, 0.0], [-9.567, 5.524, 0.0], [0.0, 0.0, 47.125]], "sites_fractional": [["Ga", 0.0006, 0.5036, 0.5946], ["Ga", 0.1726, 0.8327, 0.5974], ["Ga", 0.9962, 0.0059, 0.5947], ["Ga", 0.1633, 0.3322, 0.5971], ["Ga", 0.3339, 0.6651, 0.5952], ["Ga", 0.3295, 0.1629, 0.597], ["Ga", 0.5007, 0.4999, 0.5963], ["Ga", 0.6629, 0.8306, 0.5919], ["Ga", 0.5003, 0.9949, 0.5955], ["Ga", 0.6646, 0.3358, 0.5939], ["Ga", 0.8312, 0.6729, 0.5953], ["Ga", 0.8295, 0.17, 0.5934], ["N", 0.1676, 0.6667, 0.5819], ["N", 0.3348, 0.9993, 0.5826], ["N", 0.1662, 0.1686, 0.5821], ["N", 0.332, 0.496, 0.5831], ["N", 0.4957, 0.8305, 0.5799], ["N", 0.4962, 0.3316, 0.5825], ["N", 0.6633, 0.6627, 0.5801], ["N", 0.829, 0.0022, 0.5809], ["N", 0.6623, 0.1675, 0.5817], ["N", 0.8327, 0.5046, 0.582], ["N", 0.0044, 0.8387, 0.5834], ["N", 1.0, 0.3356, 0.5814], ["Ga", 0.1672, 0.6673, 0.5404], ["Ga", 0.3333, 0.9998, 0.541], ["Ga", 0.1672, 0.1674, 0.5407], ["Ga", 0.3332, 0.4992, 0.5409], ["Ga", 0.4988, 0.833, 0.5395], ["Ga", 0.4988, 0.333, 0.5407], ["Ga", 0.666, 0.6652, 0.5396], ["Ga", 0.8332, 0.0004, 0.5396], ["Ga", 0.6655, 0.1663, 0.54], ["Ga", 0.8335, 0.501, 0.5403], ["Ga", 0.0013, 0.8342, 0.541], ["Ga", 0.001, 0.334, 0.5402], ["N", 0.0, 0.5, 0.5267], ["N", 0.1667, 0.8333, 0.5267], ["N", 0.0, 0.0, 0.5267], ["N", 0.1667, 0.3333, 0.5267], ["N", 0.3333, 0.6667, 0.5267], ["N", 0.3333, 0.1667, 0.5267], ["N", 0.5, 0.5, 0.5267], ["N", 0.6667, 0.8333, 0.5267], ["N", 0.5, 0.0, 0.5267], ["N", 0.6667, 0.3333, 0.5267], ["N", 0.8333, 0.6667, 0.5267], ["N", 0.8333, 0.1667, 0.5267], ["Ga", 0.0, 0.5, 0.4852], ["Ga", 0.1667, 0.8333, 0.4852], ["Ga", 0.0, 0.0, 0.4852], ["Ga", 0.1667, 0.3333, 0.4852], ["Ga", 0.3333, 0.6667, 0.4852], ["Ga", 0.3333, 0.1667, 0.4852], ["Ga", 0.5, 0.5, 0.4852], ["Ga", 0.6667, 0.8333, 0.4852], ["Ga", 0.5, 0.0, 0.4852], ["Ga", 0.6667, 0.3333, 0.4852], ["Ga", 0.8333, 0.6667, 0.4852], ["Ga", 0.8333, 0.1667, 0.4852], ["N", 0.1667, 0.6667, 0.4716], ["N", 0.3333, 1.0, 0.4716], ["N", 0.1667, 0.1667, 0.4716], ["N", 0.3333, 0.5, 0.4716], ["N", 0.5, 0.8333, 0.4716], ["N", 0.5, 0.3333, 0.4716], ["N", 0.6667, 0.6667, 0.4716], ["N", 0.8333, 1.0, 0.4716], ["N", 0.6667, 0.1667, 0.4716], ["N", 0.8333, 0.5, 0.4716], ["N", 0.0, 0.8333, 0.4716], ["N", 1.0, 0.3333, 0.4716], ["Ga", 0.1667, 0.6667, 0.43], ["Ga", 0.3333, 1.0, 0.43], ["Ga", 0.1667, 0.1667, 0.43], ["Ga", 0.3333, 0.5, 0.43], ["Ga", 0.5, 0.8333, 0.43], ["Ga", 0.5, 0.3333, 0.43], ["Ga", 0.6667, 0.6667, 0.43], ["Ga", 0.8333, 1.0, 0.43], ["Ga", 0.6667, 0.1667, 0.43], ["Ga", 0.8333, 0.5, 0.43], ["Ga", 0.0, 0.8333, 0.43], ["Ga", 1.0, 0.3333, 0.43], ["N", 0.0, 0.5, 0.4165], ["N", 0.1667, 0.8333, 0.4165], ["N", 0.0, 0.0, 0.4165], ["N", 0.1667, 0.3333, 0.4165], ["N", 0.3333, 0.6667, 0.4165], ["N", 0.3333, 0.1667, 0.4165], ["N", 0.5, 0.5, 0.4165], ["N", 0.6667, 0.8333, 0.4165], ["N", 0.5, 0.0, 0.4165], ["N", 0.6667, 0.3333, 0.4165], ["N", 0.8333, 0.6667, 0.4165], ["N", 0.8333, 0.1667, 0.4165], ["Ga", 0.0, 0.5, 0.3749], ["Ga", 0.1667, 0.8333, 0.3749], ["Ga", 0.0, 0.0, 0.3749], ["Ga", 0.1667, 0.3333, 0.3749], ["Ga", 0.3333, 0.6667, 0.3749], ["Ga", 0.3333, 0.1667, 0.3749], ["Ga", 0.5, 0.5, 0.3749], ["Ga", 0.6667, 0.8333, 0.3749], ["Ga", 0.5, 0.0, 0.3749], ["Ga", 0.6667, 0.3333, 0.3749], ["Ga", 0.8333, 0.6667, 0.3749], ["Ga", 0.8333, 0.1667, 0.3749], ["N", 0.1667, 0.6667, 0.3614], ["N", 0.3333, 1.0, 0.3614], ["N", 0.1667, 0.1667, 0.3614], ["N", 0.3333, 0.5, 0.3614], ["N", 0.5, 0.8333, 0.3614], ["N", 0.5, 0.3333, 0.3614], ["N", 0.6667, 0.6667, 0.3614], ["N", 0.8333, 1.0, 0.3614], ["N", 0.6667, 0.1667, 0.3614], ["N", 0.8333, 0.5, 0.3614], ["N", 0.0, 0.8333, 0.3614], ["N", 1.0, 0.3333, 0.3614], ["H", 0.3333, 1.0, 0.3397], ["H", 0.1667, 0.1667, 0.3397], ["H", 0.3333, 0.5, 0.3397], ["H", 0.5, 0.8333, 0.3397], ["H", 0.6667, 0.6667, 0.3397], ["H", 0.6667, 0.1667, 0.3397], ["H", 0.8333, 0.5, 0.3397], ["H", 0.0, 0.8333, 0.3397], ["H", 1.0, 0.3333, 0.3397], ["Ga", 0.0009, 0.5035, 0.9995], ["Ga", 0.1628, 0.8347, 0.997], ["Ga", 0.0007, 0.9994, 0.0012], ["Ga", 0.1704, 0.3386, 0.9996], ["Ga", 0.3312, 0.6651, 0.9994], ["Ga", 0.3325, 0.1698, 0.996], ["Ga", 0.5011, 0.5055, 0.0005], ["Ga", 0.6666, 0.8341, 0.0096], ["Ga", 0.5012, 0.0029, 0.9963], ["Ga", 0.6655, 0.3387, 0.0012], ["Ga", 0.8382, 0.6726, 0.0016], ["Ga", 0.8337, 0.1717, 0.0087], ["N", 0.1662, 0.67, 0.0128], ["N", 0.3346, 0.0023, 0.011], ["N", 0.1666, 0.1688, 0.0128], ["N", 0.3337, 0.5026, 0.0145], ["N", 0.4997, 0.8366, 0.0133], ["N", 0.497, 0.3344, 0.0133], ["N", 0.672, 0.6706, 0.0155], ["N", 0.8337, 0.004, 0.0151], ["N", 0.6647, 0.1689, 0.0136], ["N", 0.8348, 0.503, 0.0144], ["N", 0.0024, 0.8366, 0.0151], ["N", 0.0015, 0.3376, 0.0142], ["Ga", 0.1664, 0.668, 0.0543], ["Ga", 0.3326, 0.0005, 0.0532], ["Ga", 0.1684, 0.1677, 0.0544], ["Ga", 0.3335, 0.5006, 0.0552], ["Ga", 0.4966, 0.8337, 0.0556], ["Ga", 0.4982, 0.3325, 0.0546], ["Ga", 0.6672, 0.6643, 0.0568], ["Ga", 0.8356, 0.0007, 0.0575], ["Ga", 0.6634, 0.1664, 0.0558], ["Ga", 0.834, 0.5002, 0.0554], ["Ga", 0.0013, 0.8333, 0.0556], ["Ga", 0.0033, 0.3369, 0.0561], ["N", 0.0, 0.5, 0.0687], ["N", 0.1667, 0.8333, 0.0687], ["N", 0.0, 0.0, 0.0687], ["N", 0.1667, 0.3333, 0.0687], ["N", 0.3333, 0.6667, 0.0687], ["N", 0.3333, 0.1667, 0.0687], ["N", 0.5, 0.5, 0.0687], ["N", 0.6667, 0.8333, 0.0687], ["N", 0.5, 0.0, 0.0687], ["N", 0.6667, 0.3333, 0.0687], ["N", 0.8333, 0.6667, 0.0687], ["N", 0.8333, 0.1667, 0.0687], ["Ga", 0.0, 0.5, 0.1102], ["Ga", 0.1667, 0.8333, 0.1102], ["Ga", 0.0, 0.0, 0.1102], ["Ga", 0.1667, 0.3333, 0.1102], ["Ga", 0.3333, 0.6667, 0.1102], ["Ga", 0.3333, 0.1667, 0.1102], ["Ga", 0.5, 0.5, 0.1102], ["Ga", 0.6667, 0.8333, 0.1102], ["Ga", 0.5, 0.0, 0.1102], ["Ga", 0.6667, 0.3333, 0.1102], ["Ga", 0.8333, 0.6667, 0.1102], ["Ga", 0.8333, 0.1667, 0.1102], ["N", 0.1667, 0.6667, 0.1238], ["N", 0.3333, 1.0, 0.1238], ["N", 0.1667, 0.1667, 0.1238], ["N", 0.3333, 0.5, 0.1238], ["N", 0.5, 0.8333, 0.1238], ["N", 0.5, 0.3333, 0.1238], ["N", 0.6667, 0.6667, 0.1238], ["N", 0.8333, 1.0, 0.1238], ["N", 0.6667, 0.1667, 0.1238], ["N", 0.8333, 0.5, 0.1238], ["N", 0.0, 0.8333, 0.1238], ["N", 1.0, 0.3333, 0.1238], ["Ga", 0.1667, 0.6667, 0.1653], ["Ga", 0.3333, 1.0, 0.1653], ["Ga", 0.1667, 0.1667, 0.1653], ["Ga", 0.3333, 0.5, 0.1653], ["Ga", 0.5, 0.8333, 0.1653], ["Ga", 0.5, 0.3333, 0.1653], ["Ga", 0.6667, 0.6667, 0.1653], ["Ga", 0.8333, 1.0, 0.1653], ["Ga", 0.6667, 0.1667, 0.1653], ["Ga", 0.8333, 0.5, 0.1653], ["Ga", 0.0, 0.8333, 0.1653], ["Ga", 1.0, 0.3333, 0.1653], ["N", 0.0, 0.5, 0.1789], ["N", 0.1667, 0.8333, 0.1789], ["N", 0.0, 0.0, 0.1789], ["N", 0.1667, 0.3333, 0.1789], ["N", 0.3333, 0.6667, 0.1789], ["N", 0.3333, 0.1667, 0.1789], ["N", 0.5, 0.5, 0.1789], ["N", 0.6667, 0.8333, 0.1789], ["N", 0.5, 0.0, 0.1789], ["N", 0.6667, 0.3333, 0.1789], ["N", 0.8333, 0.6667, 0.1789], ["N", 0.8333, 0.1667, 0.1789], ["Ga", 0.0, 0.5, 0.2204], ["Ga", 0.1667, 0.8333, 0.2204], ["Ga", 0.0, 0.0, 0.2204], ["Ga", 0.1667, 0.3333, 0.2204], ["Ga", 0.3333, 0.6667, 0.2204], ["Ga", 0.3333, 0.1667, 0.2204], ["Ga", 0.5, 0.5, 0.2204], ["Ga", 0.6667, 0.8333, 0.2204], ["Ga", 0.5, 0.0, 0.2204], ["Ga", 0.6667, 0.3333, 0.2204], ["Ga", 0.8333, 0.6667, 0.2204], ["Ga", 0.8333, 0.1667, 0.2204], ["N", 0.1667, 0.6667, 0.234], ["N", 0.3333, 1.0, 0.234], ["N", 0.1667, 0.1667, 0.234], ["N", 0.3333, 0.5, 0.234], ["N", 0.5, 0.8333, 0.234], ["N", 0.5, 0.3333, 0.234], ["N", 0.6667, 0.6667, 0.234], ["N", 0.8333, 1.0, 0.234], ["N", 0.6667, 0.1667, 0.234], ["N", 0.8333, 0.5, 0.234], ["N", 0.0, 0.8333, 0.234], ["N", 1.0, 0.3333, 0.234], ["H", 0.3333, 1.0, 0.2557], ["H", 0.1667, 0.1667, 0.2557], ["H", 0.3333, 0.5, 0.2557], ["H", 0.5, 0.8333, 0.2557], ["H", 0.6667, 0.6667, 0.2557], ["H", 0.6667, 0.1667, 0.2557], ["H", 0.8333, 0.5, 0.2557], ["H", 0.0, 0.8333, 0.2557], ["H", 1.0, 0.3333, 0.2557], ["Al", 0.6945, 0.3499, 0.7889], ["O", 0.2955, 0.9423, 0.872], ["Nd", 0.3938, 0.9822, 0.7845], ["Nd", 0.1732, 0.6047, 0.6689], ["O", 0.0007, 0.7561, 0.848], ["O", 0.9385, 0.1598, 0.6843], ["Al", 0.9571, 0.1719, 0.756], ["Al", 0.9652, 0.4081, 0.7505], ["Al", 0.264, 0.4508, 0.7293], ["O", 0.7746, 0.4815, 0.8164], ["O", 0.6371, 0.1778, 0.8003], ["O", 0.2426, 0.4625, 0.6936], ["O", 0.5132, 0.9678, 0.634], ["O", 0.8984, 0.7417, 0.758], ["Nd", 0.5695, 0.8625, 0.7132], ["O", 0.3362, 0.6739, 0.9614], ["Nd", 0.3124, 0.7354, 0.8621], ["O", 0.39, 0.5539, 0.8581], ["O", 0.6412, 0.0779, 0.6964], ["O", 0.362, 0.3055, 0.8474], ["O", 0.7037, 0.5756, 0.6778], ["O", 0.1362, 0.3144, 0.6367], ["O", 0.3241, 0.1535, 0.6356], ["O", 0.3277, 0.1083, 0.7553], ["O", 0.661, 0.5647, 0.8639], ["O", 0.3591, 0.7666, 0.9087], ["Nd", 0.1681, 0.4029, 0.8041], ["O", 0.0513, 0.5458, 0.7247], ["Al", 0.8375, 0.5148, 0.9498], ["O", 0.9887, 0.4998, 0.6341], ["O", 0.976, 0.0293, 0.6336], ["Nd", 0.3153, 0.9616, 0.9244], ["O", 0.5625, 0.9823, 0.8478], ["Nd", 0.9042, 0.8769, 0.8738], ["O", 0.1082, 0.3463, 0.7505], ["Nd", 0.5006, 0.3949, 0.9298], ["Al", 0.9625, 0.8405, 0.9417], ["O", 0.3417, 0.6624, 0.6344], ["Al", 0.4948, 0.8069, 0.6494], ["O", 0.8227, 0.4301, 0.7619], ["Nd", 0.5881, 0.55, 0.8169], ["O", 0.5436, 0.3663, 0.7821], ["O", 0.1323, 0.8439, 0.9591], ["Al", 0.9704, 0.1722, 0.648], ["O", 0.9702, 0.26, 0.9097], ["Al", 0.9408, 0.2466, 0.8726], ["O", 0.6599, 0.998, 0.9084], ["O", 0.0896, 0.5409, 0.7784], ["O", 0.2044, 0.8146, 0.7552], ["Al", 0.2524, 0.1683, 0.8248], ["O", 0.9589, 0.9727, 0.9639], ["O", 0.6301, 0.7972, 0.6293], ["Al", 0.4823, 0.7004, 0.7691], ["Al", 0.1845, 0.6535, 0.7486], ["Al", 0.5537, 0.6273, 0.8768], ["O", 0.5313, 0.8757, 0.776], ["Al", 0.8187, 0.205, 0.6988], ["O", 0.3619, 0.3739, 0.737], ["Nd", 0.2867, 0.2876, 0.6725], ["O", 0.7972, 0.2807, 0.8699], ["O", 0.3432, 0.0771, 0.8225], ["O", 0.6843, 0.3621, 0.9627], ["O", 0.4092, 0.5765, 0.7957], ["O", 0.8471, 0.0675, 0.86], ["Al", 0.6721, 0.9691, 0.8732], ["Al", 0.8386, 0.3542, 0.6469], ["Al", 0.7948, 0.8175, 0.7655], ["O", 0.7499, 0.8022, 0.8018], ["O", 0.6294, 0.727, 0.7487], ["Nd", 0.874, 0.5251, 0.8695], ["O", 0.1557, 0.35, 0.9617], ["Nd", 0.9853, 0.674, 0.7973], ["O", 0.5301, 0.5498, 0.9639], ["O", 0.0884, 0.9494, 0.9134], ["O", 0.8201, 0.807, 0.9176], ["Nd", 0.1133, 0.9515, 0.7326], ["O", 0.1078, 0.0277, 0.8409], ["O", 0.2, 0.0551, 0.6901], ["O", 0.2761, 0.3374, 0.9038], ["O", 0.3893, 0.8199, 0.6818], ["O", 0.819, 0.7094, 0.6331], ["O", 0.107, 0.3237, 0.8538], ["Nd", 0.1031, 0.1637, 0.9319], ["O", 0.9061, 0.9953, 0.7526], ["Nd", 0.5219, 0.1675, 0.857], ["O", 0.1002, 0.5687, 0.8812], ["Nd", 0.5568, 0.7853, 0.9366], ["O", 0.6437, 0.8018, 0.8676], ["Al", 0.1812, 0.9127, 0.8428], ["O", 0.2485, 0.2489, 0.7928], ["O", 0.7921, 0.4731, 0.9147], ["Nd", 0.8257, 0.5644, 0.7162], ["Nd", 0.7296, 0.0228, 0.8092], ["O", 0.5317, 0.0119, 0.9584], ["O", 0.4981, 0.2933, 0.6807], ["O", 0.2157, 0.8062, 0.8178], ["O", 0.9384, 0.2079, 0.7918], ["Al", 0.6081, 0.4216, 0.6575], ["Al", 0.2779, 0.375, 0.8682], ["O", 0.8574, 0.6726, 0.9624], ["Nd", 0.1733, 0.523, 0.9276], ["O", 0.8398, 0.2034, 0.6333], ["Al", 0.6605, 0.679, 0.6514], ["O", 0.0045, 0.7623, 0.7007], ["O", 0.8591, 0.2302, 0.7361], ["O", 0.3274, 0.1861, 0.9572], ["O", 0.5854, 0.7476, 0.6771], ["O", 0.5152, 0.1874, 0.9056], ["O", 0.528, 0.501, 0.6366], ["O", 0.9795, 0.4935, 0.9602], ["O", 0.6834, 0.3476, 0.6347], ["O", 0.8437, 0.3649, 0.6839], ["Al", 0.3772, 0.2804, 0.7648], ["O", 0.3354, 0.6345, 0.7433], ["Nd", 0.4277, 0.0585, 0.6681], ["Nd", 0.7227, 0.2125, 0.9252], ["Nd", 0.0292, 0.8732, 0.6571], ["O", 0.5037, 0.5948, 0.9114], ["O", 0.1795, 0.821, 0.6368]]}, "structure_after_r2scan": {"lattice_angstrom": [[9.567, 5.524, 0.0], [-9.567, 5.524, 0.0], [0.0, 0.0, 47.125]], "sites_fractional": [["Ga", 0.0028, 0.5029, 0.5957], ["Ga", 0.1742, 0.8335, 0.5974], ["Ga", 0.9984, 0.0035, 0.5954], ["Ga", 0.1657, 0.3304, 0.5976], ["Ga", 0.3348, 0.6637, 0.5955], ["Ga", 0.3314, 0.162, 0.5971], ["Ga", 0.5029, 0.4988, 0.5967], ["Ga", 0.6641, 0.8291, 0.5924], ["Ga", 0.5014, 0.9935, 0.5958], ["Ga", 0.6669, 0.3352, 0.5944], ["Ga", 0.8325, 0.672, 0.5959], ["Ga", 0.8319, 0.1692, 0.5936], ["N", 0.1686, 0.6661, 0.5822], ["N", 0.337, 0.999, 0.5824], ["N", 0.1675, 0.1669, 0.5822], ["N", 0.3339, 0.495, 0.5833], ["N", 0.4972, 0.8294, 0.5801], ["N", 0.4988, 0.3311, 0.5826], ["N", 0.6651, 0.6618, 0.5803], ["N", 0.8311, 0.0011, 0.5814], ["N", 0.6644, 0.1667, 0.582], ["N", 0.8352, 0.504, 0.5825], ["N", 0.0051, 0.8372, 0.5833], ["N", 0.0025, 0.3355, 0.5818], ["Ga", 0.1671, 0.6671, 0.5408], ["Ga", 0.3337, 0.9998, 0.5411], ["Ga", 0.1673, 0.1672, 0.5409], ["Ga", 0.3334, 0.4989, 0.5412], ["Ga", 0.4989, 0.8329, 0.5397], ["Ga", 0.4992, 0.333, 0.5409], ["Ga", 0.6662, 0.6651, 0.5398], ["Ga", 0.8334, 0.0002, 0.54], ["Ga", 0.6656, 0.1661, 0.5403], ["Ga", 0.834, 0.5012, 0.5407], ["Ga", 0.0013, 0.834, 0.5412], ["Ga", 0.0015, 0.3343, 0.5405], ["N", 0.0, 0.5, 0.5267], ["N", 0.1667, 0.8333, 0.5267], ["N", 0.0, 0.0, 0.5267], ["N", 0.1667, 0.3333, 0.5267], ["N", 0.3333, 0.6667, 0.5267], ["N", 0.3333, 0.1667, 0.5267], ["N", 0.5, 0.5, 0.5267], ["N", 0.6667, 0.8333, 0.5267], ["N", 0.5, 0.0, 0.5267], ["N", 0.6667, 0.3333, 0.5267], ["N", 0.8333, 0.6667, 0.5267], ["N", 0.8333, 0.1667, 0.5267], ["Ga", 0.0, 0.5, 0.4852], ["Ga", 0.1667, 0.8333, 0.4852], ["Ga", 0.0, 0.0, 0.4852], ["Ga", 0.1667, 0.3333, 0.4852], ["Ga", 0.3333, 0.6667, 0.4852], ["Ga", 0.3333, 0.1667, 0.4852], ["Ga", 0.5, 0.5, 0.4852], ["Ga", 0.6667, 0.8333, 0.4852], ["Ga", 0.5, 0.0, 0.4852], ["Ga", 0.6667, 0.3333, 0.4852], ["Ga", 0.8333, 0.6667, 0.4852], ["Ga", 0.8333, 0.1667, 0.4852], ["N", 0.1667, 0.6667, 0.4716], ["N", 0.3333, 1.0, 0.4716], ["N", 0.1667, 0.1667, 0.4716], ["N", 0.3333, 0.5, 0.4716], ["N", 0.5, 0.8333, 0.4716], ["N", 0.5, 0.3333, 0.4716], ["N", 0.6667, 0.6667, 0.4716], ["N", 0.8333, 1.0, 0.4716], ["N", 0.6667, 0.1667, 0.4716], ["N", 0.8333, 0.5, 0.4716], ["N", 0.0, 0.8333, 0.4716], ["N", 1.0, 0.3333, 0.4716], ["Ga", 0.1667, 0.6667, 0.43], ["Ga", 0.3333, 1.0, 0.43], ["Ga", 0.1667, 0.1667, 0.43], ["Ga", 0.3333, 0.5, 0.43], ["Ga", 0.5, 0.8333, 0.43], ["Ga", 0.5, 0.3333, 0.43], ["Ga", 0.6667, 0.6667, 0.43], ["Ga", 0.8333, 1.0, 0.43], ["Ga", 0.6667, 0.1667, 0.43], ["Ga", 0.8333, 0.5, 0.43], ["Ga", 0.0, 0.8333, 0.43], ["Ga", 1.0, 0.3333, 0.43], ["N", 0.0, 0.5, 0.4165], ["N", 0.1667, 0.8333, 0.4165], ["N", 0.0, 0.0, 0.4165], ["N", 0.1667, 0.3333, 0.4165], ["N", 0.3333, 0.6667, 0.4165], ["N", 0.3333, 0.1667, 0.4165], ["N", 0.5, 0.5, 0.4165], ["N", 0.6667, 0.8333, 0.4165], ["N", 0.5, 0.0, 0.4165], ["N", 0.6667, 0.3333, 0.4165], ["N", 0.8333, 0.6667, 0.4165], ["N", 0.8333, 0.1667, 0.4165], ["Ga", 0.0, 0.5, 0.3749], ["Ga", 0.1667, 0.8333, 0.3749], ["Ga", 0.0, 0.0, 0.3749], ["Ga", 0.1667, 0.3333, 0.3749], ["Ga", 0.3333, 0.6667, 0.3749], ["Ga", 0.3333, 0.1667, 0.3749], ["Ga", 0.5, 0.5, 0.3749], ["Ga", 0.6667, 0.8333, 0.3749], ["Ga", 0.5, 0.0, 0.3749], ["Ga", 0.6667, 0.3333, 0.3749], ["Ga", 0.8333, 0.6667, 0.3749], ["Ga", 0.8333, 0.1667, 0.3749], ["N", 0.1667, 0.6667, 0.3614], ["N", 0.3333, 1.0, 0.3614], ["N", 0.1667, 0.1667, 0.3614], ["N", 0.3333, 0.5, 0.3614], ["N", 0.5, 0.8333, 0.3614], ["N", 0.5, 0.3333, 0.3614], ["N", 0.6667, 0.6667, 0.3614], ["N", 0.8333, 1.0, 0.3614], ["N", 0.6667, 0.1667, 0.3614], ["N", 0.8333, 0.5, 0.3614], ["N", 0.0, 0.8333, 0.3614], ["N", 1.0, 0.3333, 0.3614], ["H", 0.3333, 1.0, 0.3397], ["H", 0.1667, 0.1667, 0.3397], ["H", 0.3333, 0.5, 0.3397], ["H", 0.5, 0.8333, 0.3397], ["H", 0.6667, 0.6667, 0.3397], ["H", 0.6667, 0.1667, 0.3397], ["H", 0.8333, 0.5, 0.3397], ["H", 0.0, 0.8333, 0.3397], ["H", 1.0, 0.3333, 0.3397], ["Ga", 0.996, 0.5029, 0.9995], ["Ga", 0.1619, 0.8349, 0.9958], ["Ga", 0.9996, 0.9993, 0.9986], ["Ga", 0.1679, 0.3391, 0.999], ["Ga", 0.3262, 0.6626, 0.9997], ["Ga", 0.3319, 0.1726, 0.9946], ["Ga", 0.4978, 0.5035, 0.9995], ["Ga", 0.6646, 0.8327, 0.0084], ["Ga", 0.4995, 0.0031, 0.9955], ["Ga", 0.662, 0.3373, 0.0009], ["Ga", 0.8363, 0.6724, 0.0012], ["Ga", 0.8324, 0.1715, 0.0077], ["N", 0.1619, 0.6697, 0.0128], ["N", 0.3329, 0.0031, 0.0101], ["N", 0.1645, 0.1685, 0.0119], ["N", 0.3316, 0.5015, 0.0145], ["N", 0.4977, 0.8358, 0.0128], ["N", 0.4945, 0.3337, 0.0132], ["N", 0.6691, 0.6691, 0.015], ["N", 0.8332, 0.0031, 0.0139], ["N", 0.6629, 0.1678, 0.0133], ["N", 0.831, 0.502, 0.0145], ["N", 0.0019, 0.838, 0.014], ["N", 0.9992, 0.338, 0.014], ["Ga", 0.1655, 0.6681, 0.0542], ["Ga", 0.3321, 0.0008, 0.0526], ["Ga", 0.1679, 0.1674, 0.0536], ["Ga", 0.3333, 0.5001, 0.055], ["Ga", 0.4967, 0.8337, 0.0552], ["Ga", 0.4976, 0.3324, 0.0543], ["Ga", 0.6669, 0.6641, 0.0562], ["Ga", 0.8359, 0.0006, 0.0566], ["Ga", 0.6633, 0.1665, 0.0554], ["Ga", 0.8334, 0.5002, 0.0552], ["Ga", 0.0015, 0.834, 0.0548], ["Ga", 0.003, 0.3368, 0.0557], ["N", 0.0, 0.5, 0.0687], ["N", 0.1667, 0.8333, 0.0687], ["N", 0.0, 0.0, 0.0687], ["N", 0.1667, 0.3333, 0.0687], ["N", 0.3333, 0.6667, 0.0687], ["N", 0.3333, 0.1667, 0.0687], ["N", 0.5, 0.5, 0.0687], ["N", 0.6667, 0.8333, 0.0687], ["N", 0.5, 0.0, 0.0687], ["N", 0.6667, 0.3333, 0.0687], ["N", 0.8333, 0.6667, 0.0687], ["N", 0.8333, 0.1667, 0.0687], ["Ga", 0.0, 0.5, 0.1102], ["Ga", 0.1667, 0.8333, 0.1102], ["Ga", 0.0, 0.0, 0.1102], ["Ga", 0.1667, 0.3333, 0.1102], ["Ga", 0.3333, 0.6667, 0.1102], ["Ga", 0.3333, 0.1667, 0.1102], ["Ga", 0.5, 0.5, 0.1102], ["Ga", 0.6667, 0.8333, 0.1102], ["Ga", 0.5, 0.0, 0.1102], ["Ga", 0.6667, 0.3333, 0.1102], ["Ga", 0.8333, 0.6667, 0.1102], ["Ga", 0.8333, 0.1667, 0.1102], ["N", 0.1667, 0.6667, 0.1238], ["N", 0.3333, 1.0, 0.1238], ["N", 0.1667, 0.1667, 0.1238], ["N", 0.3333, 0.5, 0.1238], ["N", 0.5, 0.8333, 0.1238], ["N", 0.5, 0.3333, 0.1238], ["N", 0.6667, 0.6667, 0.1238], ["N", 0.8333, 1.0, 0.1238], ["N", 0.6667, 0.1667, 0.1238], ["N", 0.8333, 0.5, 0.1238], ["N", 0.0, 0.8333, 0.1238], ["N", 1.0, 0.3333, 0.1238], ["Ga", 0.1667, 0.6667, 0.1653], ["Ga", 0.3333, 1.0, 0.1653], ["Ga", 0.1667, 0.1667, 0.1653], ["Ga", 0.3333, 0.5, 0.1653], ["Ga", 0.5, 0.8333, 0.1653], ["Ga", 0.5, 0.3333, 0.1653], ["Ga", 0.6667, 0.6667, 0.1653], ["Ga", 0.8333, 1.0, 0.1653], ["Ga", 0.6667, 0.1667, 0.1653], ["Ga", 0.8333, 0.5, 0.1653], ["Ga", 0.0, 0.8333, 0.1653], ["Ga", 1.0, 0.3333, 0.1653], ["N", 0.0, 0.5, 0.1789], ["N", 0.1667, 0.8333, 0.1789], ["N", 0.0, 0.0, 0.1789], ["N", 0.1667, 0.3333, 0.1789], ["N", 0.3333, 0.6667, 0.1789], ["N", 0.3333, 0.1667, 0.1789], ["N", 0.5, 0.5, 0.1789], ["N", 0.6667, 0.8333, 0.1789], ["N", 0.5, 0.0, 0.1789], ["N", 0.6667, 0.3333, 0.1789], ["N", 0.8333, 0.6667, 0.1789], ["N", 0.8333, 0.1667, 0.1789], ["Ga", 0.0, 0.5, 0.2204], ["Ga", 0.1667, 0.8333, 0.2204], ["Ga", 0.0, 0.0, 0.2204], ["Ga", 0.1667, 0.3333, 0.2204], ["Ga", 0.3333, 0.6667, 0.2204], ["Ga", 0.3333, 0.1667, 0.2204], ["Ga", 0.5, 0.5, 0.2204], ["Ga", 0.6667, 0.8333, 0.2204], ["Ga", 0.5, 0.0, 0.2204], ["Ga", 0.6667, 0.3333, 0.2204], ["Ga", 0.8333, 0.6667, 0.2204], ["Ga", 0.8333, 0.1667, 0.2204], ["N", 0.1667, 0.6667, 0.234], ["N", 0.3333, 1.0, 0.234], ["N", 0.1667, 0.1667, 0.234], ["N", 0.3333, 0.5, 0.234], ["N", 0.5, 0.8333, 0.234], ["N", 0.5, 0.3333, 0.234], ["N", 0.6667, 0.6667, 0.234], ["N", 0.8333, 1.0, 0.234], ["N", 0.6667, 0.1667, 0.234], ["N", 0.8333, 0.5, 0.234], ["N", 0.0, 0.8333, 0.234], ["N", 1.0, 0.3333, 0.234], ["H", 0.3333, 1.0, 0.2557], ["H", 0.1667, 0.1667, 0.2557], ["H", 0.3333, 0.5, 0.2557], ["H", 0.5, 0.8333, 0.2557], ["H", 0.6667, 0.6667, 0.2557], ["H", 0.6667, 0.1667, 0.2557], ["H", 0.8333, 0.5, 0.2557], ["H", 0.0, 0.8333, 0.2557], ["H", 1.0, 0.3333, 0.2557], ["Al", 0.6956, 0.336, 0.7886], ["O", 0.3007, 0.9347, 0.8704], ["Nd", 0.3972, 0.9702, 0.784], ["Nd", 0.1782, 0.5919, 0.6702], ["O", 0.0042, 0.7528, 0.8463], ["O", 0.9412, 0.1557, 0.6842], ["Al", 0.966, 0.1537, 0.7552], ["Al", 0.9667, 0.3894, 0.751], ["Al", 0.2685, 0.4383, 0.7286], ["O", 0.7759, 0.4719, 0.8158], ["O", 0.6399, 0.1637, 0.8007], ["O", 0.2455, 0.4512, 0.6928], ["O", 0.5107, 0.9634, 0.6343], ["O", 0.8995, 0.7216, 0.7577], ["Nd", 0.5544, 0.8479, 0.7137], ["O", 0.3179, 0.6673, 0.9619], ["Nd", 0.2801, 0.7114, 0.8635], ["O", 0.3978, 0.5765, 0.86], ["O", 0.6385, 0.064, 0.6965], ["O", 0.3375, 0.3305, 0.8366], ["O", 0.7057, 0.5663, 0.6788], ["O", 0.1413, 0.3069, 0.6371], ["O", 0.3293, 0.1519, 0.6355], ["O", 0.3423, 0.0889, 0.7518], ["O", 0.6309, 0.5262, 0.8626], ["O", 0.3402, 0.7589, 0.9096], ["Nd", 0.1734, 0.377, 0.8023], ["O", 0.0544, 0.5301, 0.7254], ["Al", 0.825, 0.5129, 0.9492], ["O", 0.9937, 0.4957, 0.6355], ["O", 0.9808, 0.0224, 0.6344], ["Nd", 0.3184, 0.9701, 0.921], ["O", 0.5787, 0.9658, 0.8473], ["Nd", 0.9394, 0.8973, 0.8723], ["O", 0.1132, 0.333, 0.7501], ["Nd", 0.5082, 0.4019, 0.9266], ["Al", 0.9836, 0.8437, 0.9399], ["O", 0.3402, 0.6592, 0.6345], ["Al", 0.4943, 0.8025, 0.6499], ["O", 0.8234, 0.4137, 0.7612], ["Nd", 0.5835, 0.5313, 0.815], ["O", 0.5435, 0.3512, 0.7807], ["O", 0.1381, 0.843, 0.9571], ["Al", 0.9742, 0.1665, 0.6483], ["O", 0.977, 0.2703, 0.9102], ["Al", 0.9451, 0.2593, 0.8729], ["O", 0.6567, 0.9865, 0.9075], ["O", 0.0905, 0.5216, 0.7797], ["O", 0.2028, 0.7955, 0.7566], ["Al", 0.2635, 0.166, 0.8204], ["O", 0.9685, 0.9766, 0.9605], ["O", 0.6284, 0.7907, 0.6295], ["Al", 0.4904, 0.6912, 0.7685], ["Al", 0.1866, 0.6357, 0.7499], ["Al", 0.5683, 0.6341, 0.8757], ["O", 0.5321, 0.8664, 0.7747], ["Al", 0.8159, 0.1904, 0.6996], ["O", 0.3599, 0.3507, 0.7329], ["Nd", 0.2847, 0.2701, 0.6739], ["O", 0.7941, 0.2832, 0.8703], ["O", 0.364, 0.0852, 0.822], ["O", 0.6763, 0.3555, 0.9624], ["O", 0.4109, 0.5581, 0.7931], ["O", 0.8662, 0.0778, 0.8616], ["Al", 0.6913, 0.9605, 0.8732], ["Al", 0.8413, 0.349, 0.6481], ["Al", 0.7981, 0.8031, 0.7631], ["O", 0.7374, 0.7851, 0.7986], ["O", 0.6333, 0.7242, 0.7457], ["Nd", 0.8541, 0.5278, 0.8705], ["O", 0.147, 0.3505, 0.9614], ["Nd", 0.9881, 0.6562, 0.7964], ["O", 0.5195, 0.542, 0.9629], ["O", 0.1125, 0.9794, 0.9122], ["O", 0.8646, 0.7694, 0.9112], ["Nd", 0.1172, 0.9281, 0.7327], ["O", 0.1225, 0.0271, 0.8377], ["O", 0.197, 0.0391, 0.6898], ["O", 0.2926, 0.3362, 0.8996], ["O", 0.3806, 0.8094, 0.6818], ["O", 0.8208, 0.7078, 0.6337], ["O", 0.1097, 0.3519, 0.8535], ["Nd", 0.1215, 0.1803, 0.9306], ["O", 0.9243, 0.979, 0.7502], ["Nd", 0.5392, 0.1431, 0.8552], ["O", 0.0747, 0.566, 0.8848], ["Nd", 0.522, 0.7796, 0.9363], ["O", 0.6891, 0.8047, 0.8655], ["Al", 0.1911, 0.9108, 0.8405], ["O", 0.2421, 0.2178, 0.7864], ["O", 0.7685, 0.4566, 0.915], ["Nd", 0.8365, 0.5495, 0.7158], ["Nd", 0.7297, 0.0042, 0.8078], ["O", 0.5305, 0.0096, 0.9573], ["O", 0.4962, 0.2799, 0.6802], ["O", 0.223, 0.8026, 0.8168], ["O", 0.9414, 0.1814, 0.7911], ["Al", 0.6081, 0.4136, 0.6583], ["Al", 0.282, 0.3922, 0.8656], ["O", 0.8574, 0.6742, 0.9626], ["Nd", 0.1454, 0.521, 0.9293], ["O", 0.8452, 0.201, 0.6334], ["Al", 0.6604, 0.6729, 0.6524], ["O", 0.0145, 0.7463, 0.6998], ["O", 0.8623, 0.2116, 0.7366], ["O", 0.3304, 0.1943, 0.9557], ["O", 0.5834, 0.7425, 0.6773], ["O", 0.5148, 0.1801, 0.9035], ["O", 0.5325, 0.4964, 0.6368], ["O", 0.9679, 0.4919, 0.9601], ["O", 0.6899, 0.3475, 0.6349], ["O", 0.8404, 0.3537, 0.6853], ["Al", 0.3813, 0.2598, 0.7608], ["O", 0.3393, 0.6222, 0.7427], ["Nd", 0.4168, 0.0446, 0.668], ["Nd", 0.7128, 0.2084, 0.9239], ["Nd", 0.0272, 0.8618, 0.6583], ["O", 0.5305, 0.6136, 0.9109], ["O", 0.1837, 0.8295, 0.6366]]}, "definitions": "The barrier for holes is the channel's valence edge less the insulator's, and that for electrons is the insulator's conduction edge less the channel's. By our own rule, the glass's valence edge passes over one filled level for every 20 anions, which in oxides usually puts it 0.2 to 0.7 eV under the highest, and with nitrogen can put it further. Its conduction edge passes over up to as many empty levels that are spread over fewer than ten atoms.", "run_times": ["r²SCAN and HSE06 on the channel's crystal in our DFT code (4 atoms): 11 s on 16 vCPUs (Intel Xeon).", "melt, quench and vibrations of the glass with PET-MAD, 6 runs (105 atoms): 1,451 to 5,442 s each on 4 vCPUs (AMD EPYC, Intel Xeon).", "r²SCAN relaxation of the glass in our DFT code, 6 runs (105 atoms): 212 to 627 s each on 16 vCPUs (AMD EPYC, Intel Xeon).", "levels of the glass in our DFT code, once with HSE06 and twice with dielectric-dependent PBE0, 6 runs (105 atoms): 181 to 451 s each on 16 vCPUs (AMD EPYC).", "melt and quench of the insulator on the channel with PET-MAD, 10 runs (287 atoms): 630 to 2,578 s each on 16 vCPUs (AMD EPYC, Intel Xeon).", "r²SCAN relaxation of the stack in our DFT code, 10 runs (377 atoms): 400 to 928 s each on 16 vCPUs (AMD EPYC, Intel Xeon)."]}